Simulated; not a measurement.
{"what": "The least recoil energy that knocks HfCl off a surface, as in sputtering and in the ion step of plasma atomic layer etching", "surface": "hydroxylated monoclinic HfO₂(-111), with 2.3 terminal OH and 2.3 bridging OH per nm², then modified (OH replaced by Cl: 4 in the cell, or 3.1 per nm²)", "kick": "It's given to the group HfCl, led by its Hf, with ligands that it shared with its neighbours, along the outward normal. All its atoms get the same velocity, whereas a real collision usually hits one. Of a recoil of the Hf alone, only 83% would be the motion of the group as a whole, so its threshold could be quite different.", "series": "Other records change the material, its ending, the modifier, its coverage, the kicked atoms or the angle.", "method": "Born–Oppenheimer molecular dynamics in plane-wave PAW DFT, with r²SCAN in VASP, a cutoff of 400 eV and no dipole correction. It has Γ alone, Gaussian smearing of 0.08 eV, whose free energy it follows, and the PAW files Cl, H, Hf_pv and O.", "search": "The kicked atoms are given one common velocity, and the rest start still, at 0 K. Velocity Verlet moves them on VASP's forces, with no thermostat and a time step that keeps each move under about 0.1 Å. As bonds stretch, the electrons are solved again from spin-polarised starts, and a lower state is taken. A trial near the threshold then goes back to about where that state became the lower. The energy that it still gains is added to the outward motion of the kicked atoms and their ligands. A trial ends once the leading atom has turned back, or has come clear, with whatever it carries, by 2.5 Å more than the covalent radii's sum and at least 4 Å, or by 0.8 Å less once it's over the whole slab and pulled by under 0.2 eV/Å. One that does neither in 1.6 ps or 700 steps, or that nears the slab's next image, counts as not leaving. One that is clear counts as leaving if it has energy to spare. That is its kinetic energy along the normal, less the binding that remains and the numerical drift of the total energy, of which a hot molecule, or one with atoms that weren't kicked, is charged only its rise's share. The binding comes from the slab and the fragment calculated apart, each neutral and as it stands. Kicks are tried until one that takes it off and one that doesn't lie within 6%. That assumes that a stronger kick never does less, which can fail where the atom runs into others or can take them with it. Where that seemed likely, a weaker kick was tried too.", "limits": "This is one site and one direction, and counts only the first flight. What leaves is taken to be neutral, and the electrons stay in their lowest state that was found. Their total spin is free to change, which a real flight may be too quick for, and would then cost more. There are no vibrations, which would spread the threshold, and no spin–orbit coupling, which would lower it for a heavy open-shell atom. It isn't the ion energy at which sputtering begins, since an ion passes on only part of its energy, and that has to be turned outwards.", "check_against_measurements": "Three thresholds in r²SCAN were checked against electron-beam damage. A threshold's largest part is the energy to free an atom, which was checked by 24 elements' cohesive energies, without zero-point or spin–orbit terms. In r²SCAN those are a mean of 0.36 eV (6%) off, and the differences between elements 0.51 eV (25%), of which 94% have the right sign. The three thresholds meet the marks that were set beforehand, and those differences miss theirs, of 20%. Neither check has a surface of this sort, so it's unchecked.", "slab": "Hf₃₆Cl₄H₈O₇₄, over 131 Å². The slab was cut from the bulk crystal, with 3 trilayers, of which the lowest is held. Water was split on it, at places that were sought with the learned potential PET-MAD and ranked in r²SCAN+rVV10. Its back has the same ending, which is held too. Of the surface before its modification: A terminal OH can lean over to bridge two Hf at almost no change of energy, so an adsorbate can move it. On the like face of ZrO₂ every OH is bridging. The modified layer is the lowest, in r²SCAN+rVV10 in our DFT code, of those that learned potentials proposed after 5,611 trial structures. A plasma leaves a layer that is less ordered, and often thicker. Its lattice is r²SCAN+rVV10's, from our DFT code. Its free atoms were relaxed in r²SCAN in VASP, to a largest force of 0.02 eV/Å.", "threshold_in_r²SCAN": {"eV": 23.5, "between_eV": [23.19, 24.47], "found": "where the spare energy vanishes, by interpolation", "the_Hf_leaves_just_above_it_as": "HfCl₂O₂"}, "doubts": ["Some of these results are doubtful; see the notes after them."], "the_kicked_atoms": {"about": "In r²SCAN, before the kick. Bonds are judged by distance, up to 1.25 times the covalent radii's sum, but none is counted between a compound's cations, and only one for an H on a non-metal. Bader's charges scatter by about 0.1 e between like atoms.", "kicked_mass_Da": 213.9, "depth_of_the_Hf_under_the_highest_atom_Å": 2.51, "bonds_to_the_rest_Å": {"Hf–O": [2.03, 2.05, 2.12, 2.19, 2.19, 2.21], "Hf–Cl": [3.45], "Cl–Hf": [2.54]}, "bonds_within_the_group_Å": {"Hf–Cl": [2.64]}, "in_the_way": "Going straight, a kicked Hf would pass 2.37 Å from Cl 121. They're 3.45 Å apart at rest, and their covalent radii sum to 2.77. That atom is carried off too.", "Bader_charges_e": {"the_kicked_Hf": 2.6, "the_whole_group": 1.92, "mean_of_the_atoms_that_hold_it": {"Cl": -0.71, "Hf": 2.61, "O": -1.31}}, "the_slab's_gap_on_these_k_points_eV": 4.53}, "frozen_removal_energy": {"about": "The energy to take the kicked atoms far away with every atom frozen, theirs and the slab's, as single points on the r²SCAN structure. The slab and the free atoms are each neutral, and each the lowest that a few starting spins led to. The other methods start from r²SCAN's electronic states, and only rVV10 has long-range dispersion. Nothing relaxes, so it's more than a desorption energy.", "eV": {"r²SCAN": 21.74, "r²SCAN+rVV10": 22.26, "PBEsol": 21.5, "RPBE": 18.85, "HSE06": 21.71}, "the_methods": "agree that it costs energy", "spread_eV": 3.41, "spread_%_of_r²SCAN's": 15.7, "moments_in_r²SCAN_μB": {"free HfCl": 1, "the slab that is left": 3.0}}, "trials_in_r²SCAN": [{"kick_eV": 20.9, "outcome": "HfCl₂O₂ comes clear, but would fall back", "after_fs": 294, "steps_calculated": 204, "highest_rise_of_the_group's_centre_Å": 6.09, "kinetic_energy_along_the_normal_eV": 1.69, "binding_that_remains_eV": 3.6, "spare_eV": -2.08, "gained_by_changes_of_spin_state_eV": 0.03, "drift_of_the_total_energy_%_of_the_kick": 2.4}, {"kick_eV": 23.19, "outcome": "HfCl₂O₂ comes clear, but would fall back", "after_fs": 243, "steps_calculated": 162, "highest_rise_of_the_group's_centre_Å": 6.19, "kinetic_energy_along_the_normal_eV": 3.54, "binding_that_remains_eV": 3.73, "spare_eV": -0.41, "gained_by_changes_of_spin_state_eV": 0.03, "drift_of_the_total_energy_%_of_the_kick": 2.3}, {"kick_eV": 24.47, "outcome": "HfCl₂O₂ leaves", "after_fs": 225, "steps_calculated": 150, "highest_rise_of_the_group's_centre_Å": 6.21, "kinetic_energy_along_the_normal_eV": 4.57, "binding_that_remains_eV": 3.16, "spare_eV": 1.17, "gained_by_changes_of_spin_state_eV": 0.03, "drift_of_the_total_energy_%_of_the_kick": 2.1}, {"kick_eV": 26.44, "outcome": "HfCl₂O₂ leaves", "after_fs": 195, "steps_calculated": 132, "highest_rise_of_the_group's_centre_Å": 6.01, "kinetic_energy_along_the_normal_eV": 6.25, "binding_that_remains_eV": 2.97, "spare_eV": 3.05, "gained_by_changes_of_spin_state_eV": 0.02, "drift_of_the_total_energy_%_of_the_kick": 1.7}, {"kick_eV": 30.73, "outcome": "HfCl₂O₂ leaves", "after_fs": 180, "steps_calculated": 120, "highest_rise_of_the_group's_centre_Å": 6.36, "kinetic_energy_along_the_normal_eV": 9.7, "binding_that_remains_eV": 3.3, "spare_eV": 6.16, "gained_by_changes_of_spin_state_eV": 0.01, "drift_of_the_total_energy_%_of_the_kick": 1.3}], "the_slowest_flight_that_left": {"about": "In r²SCAN, after the kick of 24.47 eV. The rise, the kinetic energy and the pull are along the normal, for the centre of mass of the kicked atoms with any ligands that hung on them, less any that have broken away. Their moment is that within the PAW spheres, which hold only part of it.", "columns": ["fs", "rise_Å", "kinetic_energy_eV", "the_cell's_potential_energy_eV", "pull_back_eV_per_Å", "moment_μB"], "rows": [[11.8, 0.55, 22.44, 1.87, 5.61, 0.0], [22.3, 1.0, 19.86, 3.76, 5.47, 0.0], [35.8, 1.55, 16.93, 5.45, 5.22, 0.0], [47.8, 2.01, 14.68, 6.92, 4.62, 0.0], [62.8, 2.53, 12.54, 8.2, 3.7, 0.0], [77.8, 3.02, 10.66, 8.86, 4.24, 0.0], [95.8, 3.54, 8.21, 9.84, 4.91, 0.0], [115.3, 4.03, 5.91, 12.64, 3.77, 0.0], [137.8, 4.53, 5.28, 14.15, 1.2, 0.0], [161.8, 5.03, 4.49, 14.87, 1.4, 0.0], [187.3, 5.52, 3.74, 16.0, 0.17, 0.04], [214.3, 6.03, 3.8, 16.46, 2.64, 0.1]], "hardest_pull_eV_per_Å": 5.72, "at_a_rise_of_Å": 0.68, "as_HfCl₂O₂_comes_clear": {"angle_from_the_normal_deg": 7, "kinetic_energy_of_its_sideways_motion_eV": 0.06, "kinetic_energy_of_its_rotation_and_vibration_eV": 1.28, "kinetic_energy_of_the_slab_eV": 2.81, "largest_move_of_an_atom_of_the_slab_Å": 1.55}}, "tests_of_the_method": {"The frozen removal energy in r²SCAN on a shifted 2×2 mesh": {"eV": 21.74, "difference_eV": 0.0, "difference_%": 0.0}}, "structure": {"about": "In Å, with atoms counted from 0.", "cell": [[11.87, 0.0, 0.0], [-4.945, 11.033, 0.0], [0.0, 0.0, 25.0]], "symbols": ["H", "H", "H", "O", "O", "O", "H", "H", "H", "O", "O", "O", "O", "O", "O", "O", "O", "O", "Hf", "Hf", "Hf", "O", "O", "O", "Hf", "Hf", "Hf", "Hf", "Hf", "Hf", "O", "O", "O", "Hf", "Hf", "Hf", "O", "O", "O", "O", "O", "O", "O", "O", "O", "O", "O", "O", "O", "O", "O", "O", "O", "O", "Hf", "Hf", "Hf", "Hf", "Hf", "Hf", "O", "O", "O", "Hf", "Hf", "Hf", "O", "O", "O", "Hf", "Hf", "Hf", "O", "O", "O", "O", "O", "O", "O", "O", "O", "O", "O", "O", "O", "O", "O", "O", "O", "O", "Hf", "Hf", "Hf", "O", "O", "O", "Hf", "Hf", "Hf", "Hf", "Hf", "Hf", "O", "O", "O", "Hf", "Hf", "Hf", "O", "O", "O", "O", "O", "O", "O", "O", "H", "Cl", "Cl", "Cl", "H", "Cl"], "positions": [[0.148, 4.439, 2.0], [6.411, 8.122, 2.001], [5.751, 0.775, 2.004], [0.933, 4.409, 2.553], [7.196, 8.091, 2.554], [6.536, 0.742, 2.556], [1.708, 5.995, 2.787], [-3.897, 9.674, 2.787], [7.313, 2.317, 2.789], [2.221, 6.74, 3.193], [-3.384, 10.418, 3.194], [7.827, 3.063, 3.194], [-0.62, 7.793, 3.717], [10.59, 0.437, 3.717], [4.985, 4.115, 3.717], [4.84, 7.878, 3.891], [4.18, 0.523, 3.891], [-1.425, 4.201, 3.891], [9.5, 2.307, 4.263], [-1.71, 9.662, 4.263], [3.895, 5.984, 4.263], [2.403, 9.348, 4.307], [8.008, 5.67, 4.308], [1.743, 1.992, 4.309], [-1.849, 6.241, 4.467], [4.416, 9.918, 4.467], [3.756, 2.563, 4.468], [0.655, 3.841, 4.484], [6.92, 7.519, 4.484], [6.26, 0.164, 4.485], [-2.957, 8.05, 4.527], [8.253, 0.694, 4.528], [2.648, 4.372, 4.528], [1.168, 7.764, 4.787], [0.508, 0.409, 4.787], [6.774, 4.087, 4.787], [0.213, 5.793, 5.187], [6.478, 9.47, 5.187], [5.817, 2.116, 5.188], [-0.556, 2.245, 5.378], [5.71, 5.923, 5.378], [0.104, 9.6, 5.378], [2.897, 6.879, 5.728], [-2.708, 10.556, 5.728], [8.502, 3.201, 5.728], [-1.89, 6.475, 6.423], [4.372, 10.142, 6.42], [3.719, 2.802, 6.426], [6.622, 0.173, 6.79], [7.282, 7.516, 6.801], [1.021, 3.845, 6.796], [0.859, 7.661, 6.94], [6.469, 3.989, 6.944], [0.202, 0.307, 6.943], [-0.109, 5.658, 7.273], [5.496, 1.986, 7.276], [6.16, 9.336, 7.27], [5.985, 5.981, 7.589], [-0.275, 2.305, 7.575], [0.383, 9.661, 7.563], [4.214, 0.414, 7.5], [4.881, 7.761, 7.527], [-1.39, 4.087, 7.496], [-2.688, 10.877, 7.741], [2.914, 7.199, 7.736], [8.526, 3.512, 7.732], [9.64, 1.68, 7.733], [-1.567, 9.037, 7.743], [4.035, 5.362, 7.745], [-2.842, 7.473, 7.975], [8.36, 0.115, 7.971], [2.76, 3.791, 7.982], [8.021, 5.485, 8.334], [2.407, 9.17, 8.317], [1.759, 1.813, 8.327], [1.642, 5.648, 8.52], [7.246, 1.975, 8.525], [-3.961, 9.322, 8.515], [-1.115, 6.544, 8.827], [5.148, 10.226, 8.811], [4.51, 2.885, 8.839], [6.052, 6.415, 9.644], [0.441, 10.142, 9.581], [-0.211, 2.785, 9.588], [-2.309, 10.931, 9.866], [8.899, 3.58, 9.86], [3.281, 7.27, 9.86], [-3.19, 7.377, 10.061], [3.063, 11.051, 10.05], [2.409, 3.697, 10.061], [2.152, 9.091, 10.458], [7.803, 5.381, 10.442], [1.506, 1.728, 10.466], [0.145, 5.124, 11.14], [6.394, 8.794, 11.084], [5.759, 1.443, 11.13], [-3.56, 9.369, 10.694], [7.667, 2.006, 10.7], [2.038, 5.688, 10.687], [-1.07, 6.918, 10.757], [5.2, 10.584, 10.735], [4.542, 3.243, 10.772], [0.881, 7.499, 10.543], [6.517, 3.822, 10.641], [0.235, 0.135, 10.541], [-1.275, 3.502, 11.135], [-0.61, 10.868, 11.114], [4.939, 7.217, 11.123], [-1.513, 8.872, 11.246], [4.079, 5.201, 11.217], [9.725, 1.495, 11.164], [-2.28, 5.392, 11.444], [3.963, 9.087, 11.453], [3.323, 1.722, 11.454], [1.035, 9.902, 12.1], [0.381, 2.539, 12.103], [0.37, 1.98, 12.892], [2.564, 6.864, 12.933], [6.7, 6.249, 12.672], [-3.077, 10.52, 12.953], [1.014, 9.327, 12.877], [8.366, 3.08, 12.952]], "held_atoms": [0, 1, 2, 3, 4, 5, 6, 7, 8, 9, 10, 11, 12, 13, 14, 15, 16, 17, 18, 19, 20, 21, 22, 23, 24, 25, 26, 27, 28, 29, 30, 31, 32, 33, 34, 35, 36, 37, 38, 39, 40, 41, 42, 43, 44], "kicked_atoms": [91, 118], "direction_of_the_kick": [0, 0, 1], "moves_of_over_0.2_Å_by_the_end_of_the_trial_at_24.47_eV": {"O 79": [-0.07, -0.19, 0.08], "O 81": [-0.13, 0.2, -0.13], "O 83": [0.04, -0.22, -0.01], "O 85": [0.28, -0.09, 0.04], "O 89": [0.02, 0.1, 0.25], "Hf 91": [-0.13, -0.33, 6.17], "Hf 92": [0.17, -0.11, 0.04], "O 93": [-0.32, -0.08, -0.03], "O 94": [-0.14, 0.05, 0.25], "O 95": [0.59, 1.41, 0.23], "Hf 97": [0.26, 0.09, -0.13], "Hf 98": [-0.35, 0.13, 0.06], "Hf 99": [-0.24, 0.02, 0.14], "Hf 101": [-0.05, 0.19, 0.11], "O 102": [-0.19, 0.1, 0.19], "O 103": [-0.34, 0.72, 4.76], "Hf 105": [0.27, -0.26, 0.03], "Hf 106": [-0.2, -0.33, 0.17], "O 108": [-0.19, -0.05, 0.44], "O 109": [0.47, 0.07, 0.38], "O 110": [0.01, -0.06, 0.41], "O 111": [-0.7, 0.36, 3.92], "O 113": [0.4, -0.1, -0.13], "O 114": [0.06, 0.25, 0.0], "O 115": [0.28, -0.04, 0.07], "H 116": [0.28, -0.11, 0.02], "Cl 117": [-0.58, -0.07, 0.19], "Cl 118": [1.63, -0.52, 6.43], "Cl 119": [0.09, 0.45, 0.0], "H 120": [0.39, 0.66, 0.13], "Cl 121": [0.06, -0.26, 3.76]}}, "notes_on_the_results": {"doubts": ["At 23.19 eV much binding remained where the trajectory stopped, 3.73 eV (16% of the kick). That usually means that the fragment still shares charge with the slab, which r²SCAN exaggerates. Any further loss to the slab is neglected."]}, "run_times": ["r²SCAN relaxation in VASP (122 atoms): 628 s on 32 vCPUs (AMD EPYC).", "single point in VASP (r²SCAN), 9 runs (117 to 122 atoms): 172 to 2,266 s each on 32 vCPUs (AMD EPYC, Intel Xeon).", "single points of a free atom or molecule in VASP, in several spin states (r²SCAN), 6 runs (2 to 5 atoms): 141 to 658 s each on 16 vCPUs (AMD EPYC, Intel Xeon).", "a leg of a r²SCAN trajectory in VASP, 19 runs (122 atoms): 1,814 to 5,129 s each on 32 vCPUs (AMD EPYC, Intel Xeon).", "single points in VASP (r²SCAN, r²SCAN+rVV10, PBEsol, RPBE), 2 runs (120 to 122 atoms): 328 to 1,008 s each on 32 vCPUs (AMD EPYC).", "single points of a free atom or molecule in VASP, in several spin states (r²SCAN, r²SCAN+rVV10, PBEsol, RPBE) (2 atoms): 153 s on 16 vCPUs (AMD EPYC).", "r²SCAN single point in VASP, with Bader's charges by critic2 (122 atoms): 153 s on 32 vCPUs (AMD EPYC).", "single points in VASP (r²SCAN, HSE06), 2 runs (120 to 122 atoms): 910 to 2,844 s each on 32 vCPUs (AMD EPYC, Intel Xeon).", "single points of a free atom or molecule in VASP, in several spin states (r²SCAN, HSE06) (2 atoms): 170 s on 16 vCPUs (Intel Xeon)."]}